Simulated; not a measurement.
{"material": "amorphous Zr₅₉Hf₄₁ oxide", "nominal_atomic_percent": {"Hf": 13.67, "O": 66.67, "Zr": 19.67}, "how_its_cells_were_made": "The learned potential PET-MAD-S 1.6 cooled 6 melts of about 102 atoms (starting temperature 4100 to 4400 K) at 90 to 290 K/ps, with its pressure corrected to DFT's, to 45% of their starting temperature, and then to 300 K in a few ps. VASP, in r²SCAN+rVV10 without spin, then relaxed each glass's atoms and volume at 0 K. Springs kept the hot anions from pairing. So fast a quench leaves more disorder than a real glass has, and the composition may really crystallise or unmix.", "cell": "Number 1 of 6. One cell's values scatter about the glass's.", "atoms_in_the_cell": {"Hf": 14, "O": 68, "Zr": 20}, "structure": {"method": "A learned potential's quench, last relaxed in r²SCAN+rVV10 by our DFT code.", "cubic_cell_side_angstrom": 10.895, "positions_angstrom": {"Hf": [[3.33, 2.1, 7.75], [8.01, 2.87, 9.51], [1.34, 6.43, 6.34], [7.39, 8.68, 7.09], [7.71, 10.61, 10.1], [5.67, 5.04, 8.4], [1.46, 0.81, 10.89], [10.45, 1.27, 8.3], [3.77, 1.02, 4.33], [6.98, 5.25, 3.92], [4.81, 8.26, 4.83], [7.23, 8.26, 2.1], [4.4, 5.97, 1.24], [4.81, 2.38, 10.77]], "O": [[5.81, 1.0, 4.57], [1.81, 1.01, 5.18], [10.73, 5.14, 6.98], [5.34, 9.06, 6.63], [2.22, 5.86, 8.05], [4.0, 4.13, 0.61], [2.37, 10.01, 0.46], [5.79, 9.81, 10.29], [0.65, 2.73, 0.89], [10.53, 2.29, 6.32], [4.64, 6.16, 9.94], [10.69, 2.54, 3.8], [3.94, 8.5, 9.03], [6.78, 10.48, 8.08], [5.32, 6.32, 4.29], [6.62, 7.06, 8.24], [1.49, 5.1, 10.38], [3.61, 2.78, 5.66], [2.63, 7.06, 0.72], [10.65, 10.67, 6.89], [0.29, 8.0, 2.01], [2.66, 2.72, 3.38], [9.55, 5.73, 0.04], [7.14, 7.71, 5.34], [3.0, 1.91, 0.7], [4.8, 5.16, 6.69], [7.39, 7.12, 0.31], [0.36, 10.56, 9.38], [5.72, 3.7, 4.15], [1.86, 3.39, 7.15], [3.9, 0.24, 2.57], [1.24, 8.34, 7.11], [8.06, 2.37, 5.24], [5.18, 7.9, 1.1], [5.9, 2.07, 1.58], [0.84, 5.28, 2.16], [6.14, 5.4, 1.98], [3.04, 7.01, 5.28], [8.6, 9.1, 9.02], [4.97, 1.1, 7.08], [0.61, 7.68, 9.71], [3.48, 9.97, 5.02], [8.2, 6.55, 2.85], [9.89, 3.42, 8.67], [0.01, 10.26, 4.16], [8.12, 10.51, 5.79], [8.72, 8.85, 3.45], [5.76, 9.04, 3.24], [7.37, 4.11, 7.79], [4.47, 3.4, 8.86], [3.32, 5.36, 2.83], [6.71, 4.33, 10.28], [2.69, 10.89, 7.51], [8.71, 0.92, 3.04], [6.6, 1.51, 9.95], [10.79, 0.44, 1.33], [3.13, 8.25, 3.1], [8.54, 5.31, 5.28], [3.91, 0.95, 9.5], [1.29, 2.1, 9.14], [8.79, 3.2, 0.46], [8.39, 1.79, 7.65], [9.18, 1.07, 9.9], [9.37, 8.05, 6.73], [8.11, 3.79, 2.76], [1.83, 4.95, 4.88], [0.28, 7.16, 4.68], [8.24, 9.7, 1.02]], "Zr": [[1.72, 10.06, 5.99], [6.88, 2.12, 3.24], [2.64, 7.12, 9.56], [1.35, 2.97, 5.14], [4.03, 4.76, 4.91], [3.81, 9.42, 1.67], [0.87, 4.24, 8.68], [2.28, 3.65, 1.66], [9.1, 7.35, 4.82], [4.66, 10.31, 8.38], [5.95, 7.79, 10.01], [9.02, 3.79, 6.61], [0.32, 6.46, 0.57], [7.9, 5.04, 0.94], [10.56, 8.93, 8.38], [9.69, 0.8, 5.0], [9.9, 2.31, 1.95], [1.79, 6.75, 3.31], [6.87, 1.03, 6.43], [10.17, 9.71, 2.36]]}}, "density": {"method": "The volume that VASP's r²SCAN+rVV10 gave after the learned potential's quench.", "known_error": "It was 4% from the measured density (root mean square) in 45 oxide glasses and dense films.", "g_per_cm3": 6.95}, "thermal_conductivity": {"method": "Calculated by the harmonic theory of Allen and Feldman, in r²SCAN+rVV10 without spin, by our plane-wave PAW DFT code. That relaxed the cell's atoms again at its volume, to 0.003 eV/Å, and found its force constants by perturbation theory, at 500 eV and Γ. They were interpolated to 4×4×4 wavevectors, with the long-ranged forces of the Born charges. A mode's diffusivity sums its couplings to the others by the heat flux, and we gave that sum's delta function a Gaussian's standard deviation of 1.1 meV, which is four spacings of the lower half of the modes. The modes have Bose–Einstein statistics, and the structure is frozen at every temperature. Anharmonicity, the long free paths of sound waves, any electrons' heat and a film's interfaces are left out.", "known_error": "It usually reads low, and it failed its check on films. For about 55 bulk oxide glasses at room temperature, it gave a median 0.8 of the measured value, and 0.65 to 1.1 for eight in ten. About a quarter of those were measured as diffusivities, which we multiplied by our own heat capacities. For 19 oxide and nitride films the median was 0.8 too, but that range was 0.5 to 1.6, and it predicted the changes between one laboratory's films no better than assuming none. In–Zn and In–Ga–Zn oxides read 0.45 to 0.75, and no oxide of Hf or Zr could be checked. Other temperatures are nearly unchecked, and the cold values can be much lower still, as Si₃N₄'s was at 100 K.", "at_300_k_w_per_m_k": 0.905, "along_x_y_and_z_at_300_k_w_per_m_k": [0.907, 0.884, 0.926], "by_temperature_w_per_m_k": {"100 K": 0.428, "150 K": 0.608, "200 K": 0.741, "250 K": 0.837, "300 K": 0.905, "400 K": 0.991, "500 K": 1.04, "600 K": 1.07}}, "dielectric_response": {"method": "Perturbation theory in r²SCAN+rVV10 by our DFT code, on a shifted 2×2×2 mesh, with the ions' part from the harmonic modes at Γ. One soft mode can dominate that part in a cell.", "known_error": "These weren't themselves checked against measurements. In 356 oxide cells both constants were a median 2% above those of a method in VASP, whose static constant erred by about 25% against measured oxides. That one was 1.6 to 1.8 times too high for five of nine films with much La or Zr, and only 0.4 to 0.6 of the four highest measured constants, those of Nb₂O₅, SrTa₂O₆, LaLuO₃ and a bismuth borate.", "electronic_dielectric_constant": 4.51, "static_dielectric_constant": 20.9, "mean_born_charges_e": {"Hf": 5.07, "O": -2.56, "Zr": 5.15}}, "notes_on_the_results": {"remarks": ["1 of the 6 melts showed Bragg peaks at first, and ended amorphous only when cooled again, faster."]}, "run_times": ["r²SCAN+rVV10 relaxation, perturbation theory with a field and Allen–Feldman sums in our DFT code (102 atoms): 801 s on 16 vCPUs (AMD EPYC)."]}